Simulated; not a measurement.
{"formula": "SrPd2Pt3", "space_group": "P6/mmm", "property": "relaxed structure and formation energy", "method": {"name": "r²SCAN", "program": "our DFT code", "known_error": "On alloys and other crystals with few anions or none in our tests, it missed measured formation enthalpies by 0.05 eV per atom and volumes by 1.5% on average. Its competing phases and elements may have used one too. Put on one zero, their energies agreed within 0.13 meV per atom in nine of ten, but about one magnetic run in fifty ended in another state."}, "notes": ["A learned potential took the relaxation's first steps, and DFT finished it. No distortion of lower symmetry was looked for, except any that an order of spins or orbitals brings, so the crystal may be unstable against one.", "The values with spin–orbit coupling rest on a further run, with no atom moved. All the others leave it out. In our tests on six compounds, our DFT code and VASP differed by 0.01 eV per atom on average in the coupling's effect on the formation energy.", "The hull is built from a list of measured and predicted phases of these elements, in the same method. Most of those were relaxed by a learned potential and then loosely by DFT, which in a few left the potential's cell as it was.", "In our tests the cohesive energies of 22 transition metals missed by 0.4 eV per atom on average, and a compound carries its elements' errors in proportion.", "The states at the Fermi level are averaged over about 0.1 eV.", "The formation energy is relative to fcc Sr (ferromagnetic in r²SCAN, unlike the real metal; the moments lower that metal by about 8 meV per Sr atom), fcc Pd (ferromagnetic in r²SCAN, unlike the real metal; the moments lower that metal by about 10 meV per Pd atom) and fcc Pt.", "Our list of phases has no other structure of this formula, so none was compared."], "values": {"formation_energy_eV_per_atom": -0.567, "energy_above_hull_meV_per_atom": 0, "cohesive_energy_eV_per_atom": 5.07, "band_gap_eV": 0.0, "states_at_fermi_level_per_eV_per_atom": 0.59, "unenhanced_sommerfeld_coefficient_mJ_per_K2_per_mol_of_atoms": 1.39, "density_g_per_cm3": 13.24, "volume_Å3_per_atom": 18.52, "magnetic_order": "none", "formation_energy_with_spin_orbit_eV_per_atom": -0.552, "band_gap_with_spin_orbit_eV": 0.0, "states_at_fermi_level_with_spin_orbit_per_eV_per_atom": 0.59, "dimensions_of_bonding": 3, "is_polar": false, "nearest_neighbours_Å": {"Pd–Pt": 2.69, "Sr–Pd": 3.12}, "neighbours": {"Sr": "6 Pd at 3.12 Å and 12 Pt at 3.48 Å", "Pd": "6 Pt at 2.69 Å, 3 Pd at 3.12 Å and 3 Sr at 3.12 Å", "Pt": "4 Pd at 2.69 Å, 4 Pt at 2.70 Å and 4 Sr at 3.48 Å [icosahedron]"}, "lowest_mixture_of_other_formulas": [{"formula": "Sr2Pd5Pt5", "space_group": "Pmmm", "share_of_atoms": 0.667, "formation_energy_eV_per_atom": -0.537, "structure_is_from": "Alexandria"}, {"formula": "SrPdPt4", "space_group": "P-6m2", "share_of_atoms": 0.333, "formation_energy_eV_per_atom": -0.59, "structure_is_by_analogy": true}], "energy_above_that_mixture_meV_per_atom": -12}, "structure": {"cell": {"a": 5.405, "c": 4.391}, "sites": [["Sr", "1a", 0, 0, 0], ["Pd", "2c", "1/3", "2/3", 0], ["Pt", "3g", 0.5, 0, 0.5]], "relaxed_in": "r²SCAN", "before_relaxation": {"source": "a calculated one from the Open Quantum Materials Database", "space_group": "P6/mmm", "cell": {"a": 5.441, "c": 4.435}, "sites": [["Sr", "1a", 0, 0, 0], ["Pd", "2c", "1/3", "2/3", 0], ["Pt", "3g", 0.5, 0, 0.5]]}}, "notes_on_the_results": {"notes": ["The relaxed crystal is itself among the listed phases, one from OQMD.", "No lower state came from starting with parallel spins. The first, coarse run had moments, which died in the relaxation."]}, "run_times": {"relaxation_and_ground_state": ["The learned potential PET-MAD, first guess at the structure, which DFT may not use (6 atoms): 16 s on 4 vCPUs (AMD EPYC).", "Our DFT code, r²SCAN single point, 5 runs (6 atoms): from 7 s (392 k-points, light settings) to 11 s (392 k-points, spin-polarised, light settings) on 4 vCPUs (AMD EPYC), summing to 48 s.", "Our DFT code, r²SCAN relaxation, 2 runs (6 atoms, 441 k-points, spin-polarised, 5 steps): 8 s each on 16 vCPUs.", "Our DFT code, r²SCAN relaxation (6 atoms, 891 k-points, 5 steps): 16 s on 4 vCPUs (AMD EPYC).", "Our DFT code, r²SCAN single point with band energies (6 atoms, 576 k-points, bands at 166 k-points): 16 s on 4 vCPUs (AMD EPYC).", "Our DFT code, r²SCAN single point with density of states (6 atoms, 189 k-points, 1,512-point k-mesh for the density of states): 12 s on 4 vCPUs (AMD EPYC).", "Our DFT code, r²SCAN+SOC single point with density of states (6 atoms, 189 k-points, 1,512-point k-mesh for the density of states): 13 s on 16 vCPUs (AMD EPYC).", "Together these used 15 vCPU-minutes."]}}